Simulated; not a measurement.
{"formula": "MnPd6Sb", "space_group": "P4/mmm", "property": "phonon-limited electrical resistivity", "method": {"name": "Harmonic phonons and their coupling to each spin's electrons by linear response in PBEsol, without spin–orbit coupling, and then the Boltzmann equation with the spins held in the ground state's order, whose result our own script scales to the converged plasma energies", "program": "dft", "known_error": "It leaves out magnons and disorder of the spins, and in our tests it gave 0.24 to 0.79 times the measured resistivities of seven magnets that are ordered at 300 K, and Fe's current a polarisation of 21%, against 77% measured in a film (arXiv:2412.20531)."}, "notes": ["The mesh of phonons stands for a supercell 11 Å wide.", "The resistivity that is given without an axis is the inverse of the conductivity's mean over directions, any mean free path is a mean too, and each plasma energy a root mean square.", "Magnons and disorder of the spins are left out. They add to the resistivity and mix the two spins' currents, the more so the nearer the ordering temperature is, which isn't calculated here.", "A magnet's phonons are interpolated plainly, with no correction from the mesh for the Fermi surface, which can put λ a fifth or more off.", "These numbers are for spins that are held in order, which can itself make directions differ. If the real crystal orders only below 300 K, or not at all, then at 300 K its current isn't polarised, and any disordered moments may scatter more than the phonons do.", "It's in PBEsol since we don't run r²SCAN's linear response on magnets.", "The remaining notes are on the crystal's structure and ground state.", "r²SCAN can give a metal moments that are too large, or that the real one lacks, and can choose the wrong order."], "caution": "Some of these results are doubtful; see the notes after them.", "values": {"resistivity_300K_microohm_cm": 29, "resistivity_by_axis_300K_microohm_cm": {"a": 25, "b": 30, "c": 33}, "current_weighted_mean_free_path_300K_nm": 8.6, "size_of_the_currents_spin_polarisation_percent": 0, "carriers_by_spin": {"each": {"plasma_energy_eV": 2.3, "states_at_fermi_level_per_eV_per_atom": 0.3, "electron_phonon_coupling_lambda": 0.27, "transport_electron_phonon_coupling": 0.27}}}, "structure": {"cell": {"a": 5.571, "c": 4.005}, "sites": [["Mn", "1a", 0, 0, 0], ["Pd", "2f", 0, 0.5, 0], ["Pd", "4k", 0.247, 0.247, 0.5], ["Sb", "1c", 0.5, 0.5, 0]], "relaxed_in": "r²SCAN", "starting_structure": "a calculated one from the Alexandria database"}, "ground_state": {"method": "r²SCAN", "program": "dft", "energy_above_hull_meV_per_atom": 8, "magnetic_order": "antiferromagnetic"}, "notes_on_the_results": {"notes": ["The values aren't for the structure given, but for the one to which it relaxes again in PBEsol, where its volume is 2.9% smaller. The moments within its atoms' spheres are 6% below the ground state's.", "The two spins conduct alike along every direction, so the current isn't polarised.", "Any mean free path isn't scaled to the converged plasma energies, and its convergence wasn't checked. With an eighth of the points on the mesh for the Fermi surface, the resistivity differs by up to 3%. For any spin that carries much of the current, the full mesh's density of states is within 3% of the converged one. The phonons' own mesh wasn't refined. At q = (0, 0, 0.5), q = (0, 0.25, 0), q = (0, 0.25, 0.5), q = (0.5, 0, 0.5), q = (0.5, 0.25, 0) and q = (0.5, 0.25, 0.5) in the reciprocal axes of the cell that is given, where a distortion would double the magnetic cell, the phonons are merely interpolated, so an instability there could be missed."]}, "run_times": {"this_property": ["PBEsol single point (16 atoms, 32 k-points, spin-polarised): 11 s on 4 vCPUs (Intel Xeon).", "PBEsol single point (16 atoms, 378 k-points, spin-polarised): 13 s on 16 vCPUs (AMD EPYC).", "PBEsol relaxation (16 atoms, 180 k-points, spin-polarised, 5 steps): 19 s on 16 vCPUs (Intel Xeon).", "PBEsol DFPT electron–phonon coupling with its ground state and Boltzmann resistivity (16 atoms, 162 k-points, 6-point q-mesh, 3,072-point fine k- and q-mesh, spin-polarised): 2.6 h on 60 vCPUs (Intel Xeon).", "Together these used 153 vCPU-hours."]}}